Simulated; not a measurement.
{"formula": "LiNp2VO8", "space_group": "Cmmm", "property": "magnetic ground state among collinear orders", "method": {"name": "r²SCAN", "program": "dft", "known_error": "On compounds of Ce, Yb and the actinides in our tests, it told rightly whether a magnet has a net moment or is an antiferromagnet in 29 of 41, and gave moments to 30 of 43 that have no magnetic order."}, "notes": ["The moments are spins alone, and a site's is that within a sphere whose radius is about 0.4 of its atom's shortest bond.", "A label such as O1 counts that element's sites, in the structure's order.", "The values with spin–orbit coupling rest on a further run, with no atom moved and the spins started along c. All the others leave it out. A small change in an actinide's spin doesn't show that the coupling matters little.", "The polarisation is averaged over about 0.1 eV.", "A partly filled 5f shell has several states in r²SCAN, and a calculation can end in one that is up to 0.1 eV per atom above the lowest, with another gap and another ranking of the magnetic orders.", "The moments on neptunium are the spins alone, without the orbital moment, which opposes the spin and is usually as large or larger. The real moments on neptunium, and their order, may be quite different, or they may vanish.", "Without a U, r²SCAN can turn an insulating oxide or halide with moments into a metal.", "r²SCAN can give a metal moments that are too large, or that the real one lacks, and can choose the wrong order."], "caution": "Some of these results are doubtful; see the notes after them.", "values": {"magnetic_order": "ferromagnetic", "kind_of_order_is_decided_in_this_method": true, "net_moment_μB_per_formula_unit": 4.0, "magnetisation_T": 0.32, "site_moments_μB": {"Np": 1.35, "V": 0.86, "O1": -0.08, "O2": -0.09, "O3": -0.07}, "spin_polarisation_at_fermi_level_percent": 100, "whole_band_gap_of_the_insulating_spin_eV": 2.13, "with_spin_orbit": {"sizes_of_spin_moments_μB": {"Np": 1.21, "V": 0.88}, "net_spin_moment_μB_per_formula_unit": 3.78}, "without_it_on_the_same_k_points": {"sizes_of_spin_moments_μB": {"Np": 1.35, "V": 0.87}, "net_spin_moment_μB_per_formula_unit": 4.0}, "list_of_orders": [{"order": "parallel spins", "energy_meV_per_magnetic_atom": 0}, {"order": "spins opposed in none of the Np–Np pairs at 3.39 Å, none at 3.50 Å, 1/4 of the Np–V pairs at 3.69 Å and half of the Np–Np pairs at 4.60 Å", "energy_meV_per_magnetic_atom": 11.0}, {"order": "spins opposed in none of the Np–Np pairs at 3.39 Å, none at 3.50 Å, half of the Np–V pairs at 3.69 Å and all of the Np–Np pairs at 4.60 Å", "energy_meV_per_magnetic_atom": 20}, {"order": "Np opposed to V (spins opposed in none of the Np–Np pairs at 3.39 Å, none at 3.50 Å, all of the Np–V pairs at 3.69 Å and none of the Np–Np pairs at 4.60 Å)", "energy_meV_per_magnetic_atom": 39}, {"order": "spins opposed in all of the Np–Np pairs at 3.39 Å, none at 3.50 Å, none of the Np–V pairs at 3.69 Å and none of the Np–Np pairs at 4.60 Å", "energy_meV_per_magnetic_atom": 57}]}, "structure": {"cell": {"a": 6.496, "b": 6.504, "c": 6.89}, "sites": [["Li", "2a", 0, 0, 0], ["Np", "4l", 0, 0.5, 0.2462], ["V", "2d", 0, 0, 0.5], ["O", "4i", 0, 0.306, 0], ["O", "4j", 0, 0.2825, 0.5], ["O", "8o", 0.1989, 0, 0.2741]], "relaxed_in": "r²SCAN", "starting_structure": "a calculated one from the Alexandria database"}, "ground_state": {"method": "r²SCAN", "program": "dft", "energy_above_hull_meV_per_atom": 148}, "notes_on_the_results": {"notes": ["By their coarse meshes of k-points, the list's energies can be several meV off.", "This is the lowest state found from 14 collinear starts. The list's distances and energies, per Np or V atom, are from rougher runs with fewer k-points, on the structure relaxed from parallel spins. With the two compared states relaxed and with the full k-points, the best other state of short period (spins opposed in none of the Np–Np pairs at 3.39 Å, none at 3.50 Å, half of Np–V at 3.69 Å and all of Np–Np at 4.60 Å) lies 16.5 meV per Np or V atom higher. An order that turns over less often, as with two layers up and two down, or unevenly, as with one spin in four, lies closer to parallel spins, at +11.0 meV per Np or V atom in the rougher runs, but isn't counted as the best other state. The list leaves out further states, from +21 up.", "It is a half-metal, with its gap in the minority spin. r²SCAN puts the filled 5f levels of neptunium too high and the empty ones too low, which can close a gap, and then makes its magnetic order and spin polarisation unreliable."]}}